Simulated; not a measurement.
{"formula": "Cu2O", "space_group": "Pn-3m", "property": "point defect", "of": {"defect": "interstitial Cu"}, "method": {"name": "r²SCAN supercell at one k-point, searched from several starting structures in PBEsol, relaxed in VASP, given its energies by single points in our DFT code, corrected for its size, and set against HSE06's band edges, with VASP's changes of energy in a larger supercell of 120 atoms", "program": "VASP 6.6.1 for the supercells' structures, with our DFT code for their energies, our DFT code for the band edges and the permittivity, and pydefect 0.10.1 for the correction", "known_error": "This sort of defect wasn't checked systematically, but donors' levels deeper than 0.1 eV were 0.4 eV from measured ones on average, and anion vacancies' 0.6 eV; formation energies were 0.5 eV off for Schottky and Frenkel pairs, nearly all in halides, and a like calculation of neutral oxygen vacancies was 0.8 eV off; those tests had no larger supercell. All those tests but the oxygen vacancies' had VASP's energies for the supercells, and not our DFT code's. The cells weren't relaxed again in our DFT code, which would usually change the energies only slightly."}, "notes": ["Charges from +3 to −1 were calculated, in a supercell of 54 atoms whose images lie 9.5 Å apart. There, at one mean-value k-point, away from Γ, VASP relaxed eight defect structures with PBEsol, and then, with r²SCAN, the best at each charge that the defect held. A relaxation stops, often at its first step in the second functional, once it is predicted to gain under 4 meV more in the first or 8 meV in the second, and that gain is counted. One that runs out of steps may have up to 50 meV left. The size correction (after Kumagai and Oba) uses a static permittivity of 9.2.", "Where Cu has a partly filled d or f shell, its levels are less sure, since r²SCAN misplaces such a shell.", "O₂ is taken as no richer than at 1000 K and 1 bar, and all else is at 0 K.", "Only the nearest neighbours are listed, so longer bonds may be left out.", "The remaining notes are on the crystal's structure and ground state.", "r²SCAN binds monovalent Cu in oxides too weakly against divalent Cu and the metal, by about 0.1 eV for each Cu atom in our test against measurement. So it makes Cu₂O unstable against CuO and Cu, though the real one is stable.", "r²SCAN puts Cu's and Ag's filled d levels too high, so such a compound's gap is typically 0.8 to 1.5 eV too narrow, and can close."], "caution": "Some of these results are doubtful; see the notes after them.", "values": {"host_band_gap_eV": 2.03, "stable_charges": [1, 0], "transition_levels": [{"charges": "+1/0", "above_valence_band_eV": 1.88, "below_conduction_band_eV": 0.15, "kind": "shallow donor"}], "formation_energy_with_fermi_level_at_valence_band_top_eV": {"+1": 0.92, "0": 2.79}, "formation_energy_with_fermi_level_in_mid_gap_eV": 1.93, "growth_for_these_energies": {"favours_the_defect": "most", "chemical_potentials_from_elements_at_0_K_eV": {"Cu": 0.0}, "in_equilibrium_with": ["the phases into which the crystal would decompose, in its place", "elemental Cu"]}}, "structure": {"origin_choice": 2, "cell": {"a": 4.246}, "sites": [["Cu", "4b", 0, 0, 0], ["O", "2a", 0.25, 0.25, 0.25]], "relaxed_in": "r²SCAN", "starting_structure": "a measured one from the Crystallography Open Database"}, "ground_state": {"method": "r²SCAN", "program": "our DFT code", "energy_above_hull_meV_per_atom": 27, "magnetic_order": "none"}, "notes_on_the_results": {"notes": ["Aligned by the mean electrostatic potential, HSE06's valence-band top lies 0.85 eV below r²SCAN's, and its conduction-band bottom 0.39 eV above r²SCAN's, whose gap is 0.79 eV with the supercell's settings. Unless it is said below, a deep level stays put while those edges move, so its depth changes by that edge's shift.", "The formation energies and levels are from single points in our DFT code with r²SCAN, at the same k-point, on the structures that VASP relaxed: the perfect cell's and the defect's at charges of +1, 0 and −1. The elements' energies are our DFT code's too, as the chemical potentials are. The structures, the spins, the orbitals that decide which states count, the band masses and the changes in the larger supercell are VASP's. So are r²SCAN's own gap and band edges above.", "With r²SCAN, VASP also relaxed the states that are stable or nearly so in a larger supercell, of 120 atoms whose images lie 12.7 Å apart, and corrected them likewise. That changed their energies by +0.01 eV at +1 and −0.04 eV at 0. The results include those changes, while the structures and any other state's energy are the first cell's. Counting from the valence-band top, the first cell alone gave (+1/0) shallow, about 0.15 eV from the conduction-band bottom by a hydrogen-like model.", "The level (+1/0) is shallow: no deeper state of its electron was found by a search that began in PBEsol, and a hydrogen-like model with a calculated band mass of 0.92 free-electron masses binds it by roughly 0.15 eV.", "At a charge of +1, it has 2 O at 1.98 Å and 2 Cu at 2.41 Å.", "These energies put the crystal 27 meV per atom above its competing phases of other formulas, which is within the functional's error, so it is taken as level with them, which narrows the chemical potentials' range or fixes them.", "With the Fermi level at the valence-band top, the formation energy is 5.29 eV at a charge of −1. By these runs that charge is never stable, and in a larger cell the defect may not keep it."]}, "run_times": {"this_property": ["Our DFT code, r²SCAN single point, 5 runs: from 4 s (6 atoms, 108 k-points) to 50 s (54 atoms, 1 k-point) on 4 vCPUs, summing to 2.8 min.", "Our DFT code, HSE06 single point (6 atoms, 256 k-points): 11 s on 16 vCPUs (AMD EPYC).", "Our DFT code, r²SCAN single point with band energies (6 atoms, 256 k-points, bands at 4 k-points): 6 s on 4 vCPUs (AMD EPYC).", "Our DFT code, r²SCAN DFPT Γ-point phonons, permittivity and Born charges with their ground state (6 atoms, 500 k-points, 500-point k-mesh for the density and further k-points of its own for the field's response): 13 s on 16 vCPUs (AMD EPYC).", "pydefect, finite-size charge corrections, 10 runs: 2 s each on 4 vCPUs (Intel Xeon), summing to 20 s.", "Its runs, timed or not, include those on the perfect crystal, and any on an element, but not those behind its hull of competing phases."]}}